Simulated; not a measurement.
{"step": "Mo(N(CH3)2)2* → Mo(N(CH3)2)* + N(CH3)2*", "face": "Mo₃Si(110)", "about": "Part of a network of reactions for the thermal atomic layer deposition of Mo3Si on itself. The slab was cut from the crystal at rev-vdW-DF2's lattice (a = 4.891 Å), and is 6.7 Å thick, with its lowest 44% of atoms held and Si outermost. In rev-vdW-DF2 it had the lowest surface energy of 15 endings of 5 low-index faces that aren't polar, each in its smallest cell, at chemical potentials midway between those of the film's equilibria with its two neighbouring solids. In rev-vdW-DF2's tests of this slab with Cl, CO and an adatom, a finer k-mesh than the energies' moved an energy of adsorption by up to 0.008 eV (0.5%), a wider cell (where the site was the same) by 0.005 eV (0.3%), and more held layers by 0.05 eV (3.1%), where the percentages are of those energies' mean size.", "method": "Plane-wave PAW DFT in our DFT code. rev-vdW-DF2 made the structures and vibrations, from starts that learned potentials proposed, and r²SCAN+rVV10, optB88-vdW and RPBE are single points on those structures. optB88-vdW is close kin to rev-vdW-DF2, so their agreement shows little, and RPBE has no dispersion, so it binds large fragments too weakly. A star marks what is adsorbed. Each fragment is alone in its cell on a clean face, where a film that grows is crowded and rough. Energies are electronic, with no zero-point energy unless they say so. The slab is Mo48Si24, with its lowest 32 atoms held, in a cell of 1.35 nm² by 25 Å, with a dipole correction. Its k-mesh is 2×2 shifted for structures and 3×3 shifted for energies, which are extrapolated from a Gaussian smearing of 0.2 eV. Each energy had a search for lower electronic states. rev-vdW-DF2's also tested for a magnet, and the other methods have spin only where it found one. Wavenumbers are with the slab held still, so by the reduced mass the stretch of a bond to one of its atoms is too low, by up to about half where that atom is much the lighter. Reactants and products are each at their lowest found, and apart, from runs that aren't among those timed here. Atoms count as bonded within 1.22 times the sum of their covalent radii plus 0.1 Å, and hollows of different stacking aren't told apart.", "search": "The learned potential PET-MAD began 18 scans and 40 guesses with the bonds half made, and refined the lowest, which it also tried at 24 other places. Another learned potential climbed from 32 copies of the lowest tops. DFT tried 3 of the lowest paths, and a lower one may exist. Moves between sites and conformers are taken to be faster than the step. One calculator jumped between all these structures, which is the likely cause of any warning on its trajectory's energy.", "known_errors": ["Against 15 barriers of small molecules on Ru, Rh, Ir and NiAl, derived from measurements (three are those of functionals that match molecular beams, one of them RPBE), the mean absolute error was 0.41 eV (46% of the mean size) in rev-vdW-DF2, 0.50 (55%) in r²SCAN+rVV10, 0.35 (39%) in optB88-vdW and 0.16 (18%) in RPBE. On average rev-vdW-DF2 put the 7 from the gas 0.56 eV (77%) too low, the 5 splittings on the surface 0.29 eV (31%) too low and the 3 recombinations 0.28 eV (22%) too high. In rev-vdW-DF2, 29 differences between them of over 0.2 eV (0.87 on average) were 58% off, and 86% had the right sign. So rev-vdW-DF2 missed our pass mark (0.2 eV and 25%, with differences under 50% off and 85% right in sign). RPBE met it. Trends between faces are barely tested. No measured case had a halogen, a precursor or a large ligand, or was on Mo or a silicide.", "In all 26 whole reactions that were checked against tabulated enthalpies (of metal halides, carbonyls and RuO₄), all four methods put the way from the gaseous precursor to the film too far uphill, by a mean 1.6 to 1.9 eV a molecule (47% to 57% of the mean size). Their spread doesn't show this error, and how it's shared among the steps is unknown.", "A random 162 steps were searched again on PET-MAD alone, about three times as hard and from another seed. In rev-vdW-DF2 its top was over 0.1 eV lower (about 14% of a typical barrier) in 24, and that much higher in 11. Only 10 of the lower ones were converged saddles that lead to the products, and those were at most 0.5 eV lower.", "As a test of the program alone, VASP made r²SCAN+rVV10 single points on the same structures for 1099 steps of smaller fragments without spin. Its barriers differed from our DFT code's by a mean 0.004 eV (0.6% of their mean size), and by at most 0.03."], "outcome": "The top is a saddle that was converged on DFT's forces, with a negative curvature along its mode. DFT relaxations from its two sides gave the structures before and after it. Those could stop at 0.05 eV/Å, so either may be a shelf and no true minimum.", "top_above_the_reactants_eV": {"rev-vdW-DF2": 0.72, "r²SCAN+rVV10": 0.77, "optB88-vdW": 0.66, "RPBE": 0.3, "range": "0.47 eV, 77% of their mean size (0.11 eV without RPBE)"}, "reaction_energy_eV": {"rev-vdW-DF2": 0.33, "r²SCAN+rVV10": 0.38, "optB88-vdW": 0.34, "RPBE": 0.28, "range": "0.10 eV, 30% of their mean size (0.05 eV without RPBE)", "signs": "agree"}, "rates": {"about": "By transition-state theory, at kT/h over the highest in free energy of the top and the two sides, with no tunnelling, diffusion or count of equivalent paths. Where two fragments meet, a constant is per site, and is to be multiplied by both coverages. The adsorbate's atoms vibrate harmonically on a rigid slab, with imaginary modes and those under 50 cm⁻¹ raised to that, which understates the entropy of what is loosely bound.", "°C": [200, 300, 400], "forward": {"rev-vdW-DF2_zero_point_change_to_the_top_eV": -0.05, "rev-vdW-DF2_prefactor_over_the_top_at_300_°C_per_s": "2.0e+14", "log10_rate_constant_per_s": {"rev-vdW-DF2": [7.1, 8.4, 9.4], "r²SCAN+rVV10": [6.5, 7.9, 8.9], "optB88-vdW": [7.8, 9.0, 9.8], "RPBE": [10.1, 10.7, 11.2], "range": [3.6, 2.8, 2.3], "range_without_RPBE": [1.3, 1.1, 0.9]}}, "backward": {"rev-vdW-DF2_zero_point_change_to_the_top_eV": -0.05, "rev-vdW-DF2_prefactor_over_the_top_at_300_°C_per_s": "1.6e+14", "log10_rate_constant_per_s": {"rev-vdW-DF2": [10.5, 11.2, 11.7], "r²SCAN+rVV10": [10.5, 11.2, 11.7], "optB88-vdW": [11.3, 11.8, 12.2], "RPBE": [13.0, 13.1, 13.1], "range": [2.5, 1.9, 1.4], "range_without_RPBE": [0.8, 0.6, 0.5]}}}, "in_rev-vdW-DF2": {"apart": {"Mo(N(CH3)2)2*": "Mo to 3 Mo and 3 Si; N to 1 Si (×2)", "Mo(N(CH3)2)*": "Mo to 3 Mo and 3 Si; N to 1 Si", "N(CH3)2*": "N to 1 Mo and 1 Si"}, "along_the_path": {"before": {"eV_against_the_top_on_the_structures_mesh": -0.6, "parting_Mo1–N15_Å": 2.21, "bonded": "Mo to 3 Mo and 3 Si; N to 1 Si"}, "top": {"eV_against_the_top_on_the_structures_mesh": 0.0, "parting_Mo1–N15_Å": 3.13, "bonded": "Mo to 3 Mo and 3 Si; N to 1 Si"}, "after": {"eV_against_the_top_on_the_structures_mesh": -0.41, "parting_Mo1–N15_Å": 3.96, "bonded": "Mo to 3 Mo and 3 Si; N to 1 Mo and 1 Si"}}, "at_the_top": {"bonds_to_the_slab_Å": {"Mo1–Mo(s)": [2.39, 2.88, 3.04], "Mo1–Si(s)": [2.57, 2.58, 2.96], "N15–Si(s)": [1.77]}, "own_bonds_Å": {"Mo1–N6": 1.98, "C2–N6": 1.45, "N6–C7": 1.46, "C11–N15": 1.45, "N15–C16": 1.45}, "bader_charge_e": -0.39, "bader_charges_e": {"Mo1": 0.68, "C2": 0.34, "N6": -1.05, "C7": 0.32, "C11": 0.34, "N15": -1.4, "C16": 0.34}, "work_function_eV": {"clean": 4.7, "with_it": 4.0}, "d_band_centre_of_the_bonded_atoms_when_clean_eV": -0.36, "largest_move_of_a_slab_atom_Å": 0.22, "wavenumbers_cm-1": "120i 39 44 61 79 96 105 118 131 158 203 209 221 237 254 269 285 294 334 511 530 923 939 1027 1040 1046 1065 1093 1109 1134 1153 1220 1235 1379 1381 1399 1402 1408 1413 1420 1425 1429 1433 1445 1452 2857 2865 2872 2885 2907 2911 2913 2933 2979 2982 2989 3014", "structure_Å": "Mo1 0.00 0.00 1.00; C2 0.35 1.78 3.50; H3 1.15 2.23 2.89; H4 0.74 1.59 4.52; H5 -0.47 2.52 3.58; N6 -0.13 0.55 2.89; C7 -1.16 -0.09 3.70; H8 -0.75 -0.38 4.69; H9 -1.54 -0.99 3.21; H10 -2.02 0.60 3.87; C11 2.43 -2.32 2.54; H12 3.31 -2.83 2.97; H13 1.96 -2.99 1.80; H14 1.70 -2.14 3.35; N15 2.80 -1.06 1.92; C16 3.38 -0.12 2.86; H17 2.68 0.07 3.69; H18 3.60 0.84 2.36; H19 4.32 -0.51 3.28; Mo(s) 0.82 -1.44 -1.56; Mo(s) -1.25 -0.02 -1.60; Mo(s) 1.23 1.30 -0.59; Si(s) 2.75 -0.71 0.18; Si(s) -1.20 2.09 0.09; Si(s) -1.18 -2.10 0.08"}}, "run_times": ["a search for a fragment's poses with the learned potential PET-MAD (91 atoms): 709 s on 16 vCPUs (AMD EPYC).", "a search for a step's saddles with the learned potential PET-MAD (91 atoms): 2,449 s on 16 vCPUs (Intel Xeon).", "rev-vdW-DF2 search for a saddle and its ends in our DFT code, with the learned potential PET-MAD choosing the steps, 2 runs (91 atoms): 921 to 1,171 s each on 16 vCPUs (AMD EPYC, Intel Xeon).", "rev-vdW-DF2 relaxation of a slab in our DFT code (72 atoms): 31 s on 16 vCPUs (AMD EPYC).", "rev-vdW-DF2 single point on a slab in our DFT code, with a search for lower electronic states, 3 runs (72 to 91 atoms): 15 to 271 s each on 16 vCPUs (AMD EPYC).", "r²SCAN+rVV10 single point on a slab in our DFT code, with a search for lower electronic states, 2 runs (72 to 91 atoms): 108 to 152 s each on 16 vCPUs (AMD EPYC).", "optB88-vdW single point on a slab in our DFT code, with a search for lower electronic states, 2 runs (72 to 91 atoms): 43 to 139 s each on 16 vCPUs (AMD EPYC, Intel Xeon).", "RPBE single point on a slab in our DFT code, with a search for lower electronic states, 2 runs (72 to 91 atoms): 35 to 74 s each on 16 vCPUs (AMD EPYC).", "searches for saddles and their ends with a learned potential, and not DFT (91 atoms): 32 s on one shared H100.", "rev-vdW-DF2 force constants of an adsorbate by finite differences in our DFT code, 4 runs (91 atoms): 405 to 481 s each on 16 vCPUs (AMD EPYC)."]}